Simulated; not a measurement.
{"formula": "TiB", "space_group": "Pnma", "property": "plasma frequency and Fermi velocity", "method": {"name": "r²SCAN", "program": "The DFT code and BoltzTraP2 26.3.1", "known_error": "In our tests on 28 metals, its plasma frequencies missed the measured ones by 13% in the median and were mostly too high, most of all in the magnets Fe and FeSn, at 1.7 and 2.6 times the measured."}, "notes": ["BoltzTraP2 interpolated the bands from 390 irreducible k-points. The sums over the Fermi surface are at 300 K, without spin–orbit coupling. The plasma frequency is Drude's, unscreened. All electrons are taken to have one mean free path λ, which isn't calculated. Correlations that make electrons heavier are left out."], "values": {"plasma_frequency_eV": 4.45, "rms_fermi_velocity_1e5_m_per_s": 4.19, "resistivity_times_mean_free_path_1e-16_ohm_m2": 10.6, "lowest_plasma_frequency_eV": 3.32, "highest_plasma_frequency_eV": 5.95, "resistivity_times_mean_free_path_along_best_axis_1e-16_ohm_m2": 5.94, "resistivity_times_mean_free_path_along_worst_axis_1e-16_ohm_m2": 18.3}, "structure": {"cell": {"a": 6.102, "b": 3.048, "c": 4.558}, "sites": [["Ti", "4c", 0.1776, 0.25, 0.1226], ["B", "4c", 0.03, 0.25, 0.5995]], "relaxed_in": "r²SCAN", "starting_structure": "a measured one from the Crystallography Open Database"}, "ground_state": {"method": "r²SCAN", "program": "dft", "energy_above_hull_meV_per_atom": 0, "magnetic_order": "none"}, "notes_on_the_results": {"notes": ["The plasma frequency is 5.95 eV along b, 3.58 along c and 3.32 along a, with a root mean square of 4.45.", "The resistivity times λ is 5.94 × 10⁻¹⁶ Ω m² along b, 16.4 along c and 18.3 along a, with a harmonic mean of 10.6."]}, "run_times": {"this_property": ["r²SCAN single point with band energies (8 atoms, 500 k-points, bands at 160 k-points): 16 s on 4 vCPUs (Intel Xeon).", "r²SCAN single point with band energies, 2 runs (8 atoms, 500 k-points): 4 s (bands at 390 k-points) and 6 s (bands at 320 k-points) on 16 vCPUs (AMD EPYC).", "BoltzTraP2, band interpolation and Boltzmann transport, 2 runs (8 atoms, 5 bands): 5 s (160 irreducible k-points) and 5 s (390 irreducible k-points) on 4 vCPUs (AMD EPYC).", "Together these used 4.4 vCPU-minutes."]}}